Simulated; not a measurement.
{"formula": "Rb2KRhH6", "space_group": "Fm-3m", "property": "Bader charges", "method": {"name": "r²SCAN, with Bader's analysis of the density", "program": "our DFT code", "known_error": "In our tests on over 100 crystals, our DFT code's and VASP's mean charges of an element differed by 0.01 e in the median, and by about 0.3 e at most, in perchlorates, where our DFT code's match a calculation with all the electrons."}, "notes": ["A Bader charge is not an oxidation state: in a salt it's usually smaller, and in an alloy it also counts how the atoms share the space.", "Our own script averages the atoms' charges, and gives any maximum of the density on a bond between two like atoms of a non-metal or metalloid to those atoms.", "The remaining notes are on the crystal's structure and ground state.", "The gap in r²SCAN is typically 20 to 30% too narrow, by our tests."], "structure": {"cell": {"a": 8.55}, "sites": [["Rb", "8c", 0.25, 0.25, 0.25], ["K", "4a", 0, 0, 0], ["Rh", "4b", 0.5, 0.5, 0.5], ["H", "24e", 0.3047, 0, 0]], "relaxed_in": "r²SCAN", "starting_structure": "a calculated one from the Alexandria database"}, "values": {"mean_charges_e": {"Rb": 0.79, "K": 0.8, "Rh": 0.2, "H": -0.43}, "mean_basin_volumes_Å3": {"Rb": 27.3, "K": 21.1, "Rh": 18.5, "H": 10.3}}, "ground_state": {"method": "r²SCAN", "program": "our DFT code", "energy_above_hull_meV_per_atom": 0, "magnetic_order": "none"}, "run_times": {"this_property": ["Our DFT code, r²SCAN single point with Bader charges (10 atoms, 6×6×6 k-mesh): 8 s on 4 vCPUs (Intel Xeon)."]}}